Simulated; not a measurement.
{"series": "The ions of MoCp₂₋ₙMeₙ, in the gas", "what_changes": "the number of Cp ligands that Me replaces, n", "about": "These values are gathered from the members' own records, and the series may have further members that aren't given here. A pair of members is compared in the methods that have both. The methods disagree on it if two put it in opposite orders, each by more than any stated margin, and it's otherwise too close to tell if one is within that margin. Signs are counted likewise. A percentage is null where the mean size is within the margin. Agreement between methods doesn't show that they're right.", "quantities": [{"quantity": "the vertical ionisation energy, in eV", "methods_and_checks": ["Single points in PySCF, in a triple-zeta basis with diffuse functions (quadruple zeta for CCSD(T)), on ωB97X-D3(BJ) structures, with a shared spin–orbit shift and, unless the value is vertical, zero-point energy. A member may never have been made. The check that follows covers only the members that are marked as within it. On 24 measured vertical ionisation energies of transition metals' compounds (d⁰ and d¹⁰ halides and oxides, metallocenes and two carbonyls), ωB97M-V is off by a mean of 0.22 eV (2.3%), which passes the limit of 5% that was set beforehand, as do its trends."], "members": [{"member": "MoCp2", "note": "It's within the check.", "ωB97M-V": 5.93, "PBE0-D3(BJ)": 5.87, "r²SCAN-D4": 5.92, "B2GP-PLYP-D3(BJ)": 5.98}, {"member": "MoCpMe", "ωB97M-V": 6.39, "PBE0-D3(BJ)": 6.27, "r²SCAN-D4": 6.27, "B2GP-PLYP-D3(BJ)": 6.39, "CCSD(T)": 6.44}, {"member": "MoMe2", "ωB97M-V": 7.38, "PBE0-D3(BJ)": 7.49, "r²SCAN-D4": 7.61, "B2GP-PLYP-D3(BJ)": 7.46, "CCSD(T)": 7.55}], "agreement": {"margin": 0.05, "all methods": {"on_each_member's_sign": {"agree": 3, "disagree": 0}, "on_each_pair's_order": {"agree": 3, "disagree": 0}}, "PBE0-D3(BJ) against ωB97M-V": {"on_each_member's_sign": {"agree": 3, "disagree": 0}, "on_each_pair's_order": {"agree": 3, "disagree": 0}, "mean_difference": -0.0233, "mean_absolute_difference_as_percent_of_the_mean_size": 1.5, "mean_absolute_difference_in_changes_between_members_as_percent_of_their_mean_size": 15.9}, "r²SCAN-D4 against ωB97M-V": {"on_each_member's_sign": {"agree": 3, "disagree": 0}, "on_each_pair's_order": {"agree": 3, "disagree": 0}, "mean_difference": 0.0333, "mean_absolute_difference_as_percent_of_the_mean_size": 1.8, "mean_absolute_difference_in_changes_between_members_as_percent_of_their_mean_size": 24.1}, "B2GP-PLYP-D3(BJ) against ωB97M-V": {"on_each_member's_sign": {"agree": 3, "disagree": 0}, "on_each_pair's_order": {"agree": 3, "disagree": 0}, "mean_difference": 0.0433, "mean_absolute_difference_as_percent_of_the_mean_size": 0.7, "mean_absolute_difference_in_changes_between_members_as_percent_of_their_mean_size": 5.5}, "CCSD(T) against ωB97M-V": {"on_each_member's_sign": {"agree": 2, "disagree": 0}, "on_each_pair's_order": {"agree": 1, "disagree": 0}, "mean_difference": 0.11, "mean_absolute_difference_as_percent_of_the_mean_size": 1.6, "mean_absolute_difference_in_changes_between_members_as_percent_of_their_mean_size": 12.1}}}, {"quantity": "the adiabatic ionisation energy, in eV", "methods_and_checks": ["Single points in PySCF, in a triple-zeta basis with diffuse functions (quadruple zeta for CCSD(T)), on ωB97X-D3(BJ) structures, with a shared spin–orbit shift and, unless the value is vertical, zero-point energy. A member may never have been made. Each ion has the lowest form that any start reached. Other isomers weren't searched for, and may lie lower. The check that follows covers only the members that are marked as within it. On 23 measured adiabatic ionisation energies of transition metals' compounds (small oxides, carbonyls, Cp compounds and three monofluorides), ωB97M-V is off by a mean of 0.22 eV (2.9%), which passes the limit of 5% that was set beforehand, as do its trends."], "members": [{"member": "MoCp2", "note": "It's within the check.", "ωB97M-V": 5.86, "PBE0-D3(BJ)": 5.81, "r²SCAN-D4": 5.84, "B2GP-PLYP-D3(BJ)": 5.9}, {"member": "MoCpMe", "ωB97M-V": 6.16, "PBE0-D3(BJ)": 6.06, "r²SCAN-D4": 6.05, "B2GP-PLYP-D3(BJ)": 6.18, "CCSD(T)": 6.24}, {"member": "MoMe2", "ωB97M-V": 7.31, "PBE0-D3(BJ)": 7.4, "r²SCAN-D4": 7.53, "B2GP-PLYP-D3(BJ)": 7.38, "CCSD(T)": 7.49}], "agreement": {"margin": 0.05, "all methods": {"on_each_member's_sign": {"agree": 3, "disagree": 0}, "on_each_pair's_order": {"agree": 3, "disagree": 0}}, "PBE0-D3(BJ) against ωB97M-V": {"on_each_member's_sign": {"agree": 3, "disagree": 0}, "on_each_pair's_order": {"agree": 3, "disagree": 0}, "mean_difference": -0.02, "mean_absolute_difference_as_percent_of_the_mean_size": 1.2, "mean_absolute_difference_in_changes_between_members_as_percent_of_their_mean_size": 13.1}, "r²SCAN-D4 against ωB97M-V": {"on_each_member's_sign": {"agree": 3, "disagree": 0}, "on_each_pair's_order": {"agree": 3, "disagree": 0}, "mean_difference": 0.03, "mean_absolute_difference_as_percent_of_the_mean_size": 1.8, "mean_absolute_difference_in_changes_between_members_as_percent_of_their_mean_size": 22.8}, "B2GP-PLYP-D3(BJ) against ωB97M-V": {"on_each_member's_sign": {"agree": 3, "disagree": 0}, "on_each_pair's_order": {"agree": 3, "disagree": 0}, "mean_difference": 0.0433, "mean_absolute_difference_as_percent_of_the_mean_size": 0.7, "mean_absolute_difference_in_changes_between_members_as_percent_of_their_mean_size": 3.4}, "CCSD(T) against ωB97M-V": {"on_each_member's_sign": {"agree": 2, "disagree": 0}, "on_each_pair's_order": {"agree": 1, "disagree": 0}, "mean_difference": 0.13, "mean_absolute_difference_as_percent_of_the_mean_size": 1.9, "mean_absolute_difference_in_changes_between_members_as_percent_of_their_mean_size": 8.7}}}, {"quantity": "the adiabatic electron affinity, in eV", "methods_and_checks": ["Single points in PySCF, in a triple-zeta basis with diffuse functions (quadruple zeta for CCSD(T)), on ωB97X-D3(BJ) structures, with a shared spin–orbit shift and, unless the value is vertical, zero-point energy. A member may never have been made. Each ion has the lowest form that any start reached. Other isomers weren't searched for, and may lie lower. The check that follows covers only the members that are marked as within it. On 36 measured adiabatic electron affinities of transition metals' compounds (mostly oxides and carbonyls, with only two halides), ωB97M-V is off by a mean of 0.20 eV (9.8%), which passes the limit of 12% that was set beforehand, as do its trends."], "members": [{"member": "MoCp2", "note": "It's within the check.", "ωB97M-V": 0.45, "PBE0-D3(BJ)": 0.49, "r²SCAN-D4": 0.5, "B2GP-PLYP-D3(BJ)": 0.76}, {"member": "MoCpMe"}, {"member": "MoMe2", "note": "The methods disagree on the spin of MoMe2⁻: the quartet is lower in ωB97M-V, by up to 0.02 eV. The relaxed MoMe2⁻ is taken as the sextet in every method.", "ωB97M-V": 0.53, "PBE0-D3(BJ)": 0.47, "B2GP-PLYP-D3(BJ)": 0.48, "CCSD(T)": 0.65}]}, {"quantity": "the peak of the total cross section for ionisation by electrons, in Å²", "methods_and_checks": ["The binary-encounter-Bethe (BEB) model, on PySCF's Hartree–Fock orbitals with its threshold moved to DFT's ionisation energy, or on G₀W₀'s levels from ωB97X-D3(BJ). Both have core potentials beyond Ne. On 1 measured peak cross section of a transition metal's compound, BEB on Hartree–Fock's levels is off by 0.30 Å² (2.0%), but that is too few to judge."], "members": [{"member": "MoCp2", "BEB on Hartree–Fock's levels": 27.6, "BEB on G₀W₀'s levels": 32.4}, {"member": "MoCpMe", "BEB on Hartree–Fock's levels": 19.9, "BEB on G₀W₀'s levels": 23.2}, {"member": "MoMe2", "BEB on Hartree–Fock's levels": 12.1, "BEB on G₀W₀'s levels": 14.1}], "agreement": {"BEB on G₀W₀'s levels against BEB on Hartree–Fock's levels": {"on_each_member's_sign": {"agree": 3, "disagree": 0}, "on_each_pair's_order": {"agree": 3, "disagree": 0}, "mean_difference": 3.37, "mean_absolute_difference_as_percent_of_the_mean_size": 16.9, "mean_absolute_difference_in_changes_between_members_as_percent_of_their_mean_size": 18.1}}}, {"quantity": "the mean static electronic polarisability, in Å³", "methods_and_checks": ["ωB97M-V without its VV10 term, in PySCF, with all electrons in x2c-TZVPPall and diffuse functions. The polarisability is the electronic part alone, from the dipole in small static fields. The check that follows covers only the members that are marked as within it. On 16 measured polarisabilities (of hydrides, halides, three metallocenes and OsO4), ωB97M-V is off by a mean of 0.31 Å³ (3.6%), which passes the limit of 6% that was set beforehand, as do its trends."], "members": [{"member": "MoCp2", "ωB97M-V": 20.5}, {"member": "MoCpMe", "ωB97M-V": 16.2}, {"member": "MoMe2", "ωB97M-V": 12.5}]}]}